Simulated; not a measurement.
{"formula": "SbOBr", "space_group": "C2/m", "property": "Mössbauer parameters", "of": {"nucleus": "121Sb"}, "method": {"name": "r²SCAN+rVV10", "program": "dft", "known_error": "In our tests its isomer shifts missed 16 measured ones by 0.5 mm/s on average, and its quadrupole couplings missed 83 measured ones of various elements, three of them Sb's, by 10% in the median."}, "notes": ["The parameters are for atoms at rest. Velocities are for the γ ray of 37.13 keV. The coupling is eQVzz, for the ground level's tabulated quadrupole moment Q of −543 mb (Stone, IAEA, INDC(NDS)-0833, 2021).", "The isomer shift is against InSb, from the density at the nucleus by a straight line that is fitted to the measured shifts of 16 sites. In our tests that line put InSb itself at +0.47 mm/s, and not at zero. How well it ranks similar crystals hasn't been tested.", "Spin–orbit coupling is left out, which can move the gradients at and beside Sb. In our tests it moved some heavy elements' by next to nothing, and Bi's in Bi₂Se₃ by over half.", "The remaining notes are on the crystal's structure and ground state.", "The gap in r²SCAN+rVV10 is typically 20 to 30% too narrow, by our tests."], "structure": {"cell": {"a": 11.114, "b": 4.126, "c": 6.519, "beta": 108.6}, "sites": [["Sb", "4i", 0.1892, 0, 0.288], ["O", "4i", 0.2661, 0, 0.6112], ["Br", "4i", 0.3991, 0, 0.1905]], "relaxed_in": "r²SCAN+rVV10", "starting_structure": "a calculated one from the Alexandria database"}, "values": {"sites": {"Sb": {"isomer_shift_mm_per_s": -5.22, "quadrupole_coupling_mm_per_s": 14.19, "Vzz_1e21_V_per_m2": -32.4, "asymmetry": 0.08, "Vzz_axis": "at 29° to its shortest bond (to O)"}}}, "ground_state": {"method": "r²SCAN+rVV10", "program": "dft", "energy_above_hull_meV_per_atom": 7, "magnetic_order": "none"}, "notes_on_the_results": {"notes": ["By Löwdin's projections, Sb's valence shell holds 1.78 s and 1.95 p electrons, of which the p orbital along the axis of Vzz holds 0.81 electrons, and the two across it 0.57 each on average. These counts move charge from anions to cations, so they compare only between sites with like neighbours, and to about 0.03 electron. In our tests such counts followed large changes of a gradient, but not always those of about 10%. In a few test crystals an s electron was worth about −19 mm/s of shift, and a p electron +1.", "The remaining notes are on the crystal's structure and ground state.", "The crystal's relaxation began in space group P-1 with 6 atoms in the primitive cell, and ended within 0.03 Å of the higher symmetry of space group C2/m.", "The crystal lies 7 meV per atom above another structure of this formula, one from the Materials Project in space group P2_1/c, whose strongest bonds, judged by their lengths, form a three-dimensional network."]}, "run_times": {"this_property": ["r²SCAN+rVV10 single point with electric field gradients (6 atoms, 315 k-points): 29 s on 4 vCPUs (Intel Xeon).", "r²SCAN+rVV10 single point (6 atoms, 315 k-points): 39 s on 4 vCPUs (Intel Xeon).", "Together these used 4.5 vCPU-minutes."]}}